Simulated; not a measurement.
{"formula": "Ba3Er2P4S16", "space_group": "Pbcn", "property": "relaxed structure and ground state", "method": {"name": "r²SCAN", "program": "VASP 6.6.1", "in_general": "The crystal is relaxed with density functional theory in VASP, a plane-wave PAW code, using r²SCAN, a meta-GGA functional, with spin. DFT starts from a learned potential's guess (PET-MAD or PET-OMat) where that lies near the starting structure, and from the starting structure too where the guess goes far. A few collinear magnetic orders are tried wherever a moment survives, and the relaxation keeps the starting symmetry unless such an order lowers it. All this is at 0 K, for perfectly ordered crystals, without zero-point energy, spin–orbit coupling, a Hubbard U or long-range dispersion forces. VASP gives the energies, forces and stresses, and our own optimiser moves the atoms and the cell, with the stress corrected for the finite cutoff.", "caveats": ["Holding 4f in the core leaves false steps in formation energy. Beyond La's own error against measurement, our sesquioxides in plain r²SCAN are bound too weakly by 0.4 eV for each Pr, 0.2 for Nd and 0.1 for Sm, Gd or Lu, and too strongly by 0.1 for Tb to Er and 0.25 for Tm.", "The steps are smaller in halides and alloys. The energy above competing phases mostly cancels these steps. A frozen 4f shell overstates the lanthanides' contraction. In our r²SCAN tests against measured cells, insulators' volumes were typically 2% too large with Pr or Nd and 1 to 2% too small with Dy to Tm, against 0.5% too large with Y, La or Lu.", "Our PAW files hold the 4f electrons of Er in the core, as those of a trivalent ion, so its 4f moments and levels are left out unless a method treats that shell by name."]}, "notes": ["Er is calculated as trivalent, with its 4f electrons held in the core, so their moment and levels are left out.", "Holding 4f in the core leaves false steps in formation energy. Beyond La's own error against measurement, our sesquioxides in plain r²SCAN are bound too weakly by 0.4 eV for each Pr, 0.2 for Nd and 0.1 for Sm, Gd or Lu, and too strongly by 0.1 for Tb to Er and 0.25 for Tm. The steps are smaller in halides and alloys. The energy above competing phases mostly cancels these steps. A frozen 4f shell overstates the lanthanides' contraction. In our r²SCAN tests against measured cells, insulators' volumes were typically 2% too large with Pr or Nd and 1 to 2% too small with Dy to Tm, against 0.5% too large with Y, La or Lu."], "values": {"volume_Å3_per_atom": 25.13, "density_g_per_cm3": 3.66, "band_gap_eV": 2.75, "least_direct_gap_eV": 2.77, "magnetic_order_without_4f_moments": "none"}, "structure": {"cell": {"a": 19.248, "b": 10.315, "c": 12.658}, "sites": [["Ba", "4c", 0, 0.1184, 0.25], ["Ba", "8d", 0.2271, 0.2106, 0.6093], ["Er", "8d", 0.0733, 0.3715, 0.8875], ["P", "8d", 0.1021, 0.495, 0.1399], ["P", "8d", 0.131, 0.0636, 0.9516], ["S", "8d", 0.016, 0.3883, 0.0984], ["S", "8d", 0.0322, 0.1213, 0.915], ["S", "8d", 0.0682, 0.3209, 0.6706], ["S", "8d", 0.1469, 0.0706, 0.1126], ["S", "8d", 0.1499, 0.1147, 0.3944], ["S", "8d", 0.1512, 0.434, 0.2699], ["S", "8d", 0.1666, 0.4958, 0.5138], ["S", "8d", 0.1911, 0.2098, 0.8858]], "relaxed_in": "r²SCAN", "starting_structure": "a measured one from the Crystallography Open Database", "before_relaxation": {"space_group": "Pbcn", "cell": {"a": 19.078, "b": 10.241, "c": 12.568}, "sites": [["Ba", "4c", 0, 0.1194, 0.25], ["Ba", "8d", 0.2274, 0.2111, 0.6118], ["Er", "8d", 0.0734, 0.3715, 0.8872], ["P", "8d", 0.1023, 0.4947, 0.1401], ["P", "8d", 0.1311, 0.062, 0.9516], ["S", "8d", 0.0155, 0.3874, 0.0987], ["S", "8d", 0.0315, 0.1196, 0.9151], ["S", "8d", 0.0689, 0.3196, 0.6696], ["S", "8d", 0.1469, 0.0697, 0.1135], ["S", "8d", 0.15, 0.1176, 0.3943], ["S", "8d", 0.1518, 0.4326, 0.2702], ["S", "8d", 0.1676, 0.4948, 0.5137], ["S", "8d", 0.192, 0.2083, 0.8853]]}}, "measured": ["The calculation began from the structure of COD 4000671 (Klawitter et al., Chemistry of Materials, 2005, doi:10.1021/cm051860n)."], "notes_on_the_results": {"notes": ["Relaxed Ba₃Er₂P₄S₁₆: space group Pbcn, 100 atoms in the primitive cell, 25.13 Å³ per atom, 3.66 g/cm³", "Neighbours: Ba1 has 8 S at 3.30 to 3.42 Å [distorted BaS₈ cube]. Ba2 has 9 S at 3.25 to 3.57 Å. Er has 8 S at 2.72 to 3.02 Å. P1 and P2 have 4 S at 2.00 to 2.08 Å. S1 and S3 have 1 P at 2.05 to 2.06 Å, 2 Er at 2.80 to 3.02 Å and 1 Ba at 3.35 to 3.40 Å. S2 and S6 have 1 P at 2.00 to 2.04 Å, 1 Er at 2.72 to 2.91 Å and 1 Ba at 3.30 to 3.44 Å. S4 has 1 P at 2.06 Å and 3 Ba (1 at 3.29, 1 at 3.31 and 1 at 3.36 Å). S5 has 1 P at 2.01 Å and 2 Ba at 3.25 and 3.42 Å. S7 and S8 have 1 P at 2.02 to 2.08 Å, 1 Er at 2.77 to 2.81 Å and 2 Ba at 3.25 to 3.57 Å. The shortest Ba–P distance is 3.89 Å.", "Formation energy: −1.376 eV per atom, from bcc Ba (space group Im-3m), hcp Er (space group P6_3/mmc; taken without spin, though weak 5d moments would lower it by about 20 meV per atom), black P (space group Cmce; measured enthalpies usually start from red P or else from white P, which lies higher) and orthorhombic S₈ (space group Fddd).", "Magnetism: no moments survive from a start with parallel spins. Er's 4f moment is left out, since its 4f electrons are held in the core.", "Band gap (r²SCAN): 2.75 eV, indirect, from Γ to a point near k = (0.04, 0.22, 0.23). At their nearest, the two edges' k-points lie 0.18 Å⁻¹ apart. The least direct gap is 2.77 eV, at a point near k = (0, 0, 0.17). Here k is in the reciprocal axes of the conventional cell."]}, "run_times": {"this_calculation": ["The learned potential PET-OMat, first guess at the structure, which DFT may not use (100 atoms): 16 s on 4 vCPUs (AMD EPYC).", "VASP, r²SCAN single point, 2 runs (100 atoms): 41 min (4 k-points, spin-polarised, light settings) and 3.0 h (12 k-points) on 16 vCPUs.", "The learned potential PET-OMat, finite-difference Hessian to precondition DFT's relaxation (100 atoms): 41 s on 4 vCPUs (AMD EPYC).", "VASP, r²SCAN relaxation (100 atoms, 4 k-points, 3 steps): 60 min on 32 vCPUs (AMD EPYC).", "VASP, r²SCAN single point with band energies, unfinished (100 atoms, 4 k-points): 6.0 h on 16 vCPUs (AMD EPYC).", "VASP, r²SCAN single point with band energies (100 atoms, 12 k-points, bands at 73 k-points): 7.0 h on 32 vCPUs (AMD EPYC).", "Together these used 410 vCPU-hours."]}}